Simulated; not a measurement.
{"formula": "La6PtZn5", "space_group": "Cmmm", "property": "relaxed structure and formation energy", "method": {"name": "r²SCAN", "program": "dft", "known_error": "On alloys and other crystals with few anions or none in our tests, it missed measured formation enthalpies by 0.05 eV per atom and volumes by 1.5% on average. Its competing phases and elements may have used any of our builds. Put on one zero, their energies agreed within 0.13 meV per atom in nine of ten, but about one magnetic run in fifty ended in another state."}, "notes": ["A learned potential took the relaxation's first steps, and DFT finished it. No distortion of lower symmetry was looked for, except any that an order of spins or orbitals brings, so the crystal may be unstable against one.", "The values with spin–orbit coupling rest on a further run, with no atom moved. All the others leave it out.", "The hull is built from a list of measured and predicted phases of these elements, in the same method. Most of those were relaxed by a learned potential and then loosely by DFT, which in a few left the potential's cell as it was.", "In our tests the cohesive energies of 22 transition metals missed by 0.4 eV per atom on average, and a compound carries its elements' errors in proportion.", "The states at the Fermi level are averaged over about 0.1 eV.", "A label such as La1 counts that element's sites, in the structure's order.", "The formation energy is relative to double hcp La, fcc Pt and hcp Zn.", "Our list of phases has no other structure of this formula, so none was compared."], "values": {"formation_energy_eV_per_atom": -0.47, "energy_above_hull_meV_per_atom": 26, "cohesive_energy_eV_per_atom": 3.52, "band_gap_eV": 0.0, "states_at_fermi_level_per_eV_per_atom": 0.76, "unenhanced_sommerfeld_coefficient_mJ_per_K2_per_mol_of_atoms": 1.78, "density_g_per_cm3": 7.19, "volume_Å3_per_atom": 26.08, "magnetic_order": "none", "formation_energy_with_spin_orbit_eV_per_atom": -0.466, "band_gap_with_spin_orbit_eV": 0.0, "states_at_fermi_level_with_spin_orbit_per_eV_per_atom": 0.75, "dimensions_of_bonding": 3, "is_polar": false, "nearest_neighbours_Å": {"La–Pt": 3.15, "La–Zn": 3.15}, "neighbours": {"La1": "2 Pt at 3.19 Å, 6 Zn (2 at 3.27, 2 at 3.36 and 2 at 3.38 Å) and 6 La (1 at 3.58, 4 at 3.67 and 1 at 3.87 Å)", "La2": "7 Zn at 3.15 to 3.25 Å, 1 Pt at 3.15 Å and 6 La at 3.67 to 3.88 Å", "Pt": "8 La (4 at 3.15 and 4 at 3.19 Å) [cube]", "Zn1": "8 La (4 at 3.17 and 4 at 3.27 Å)", "Zn2": "8 La (2 at 3.15, 4 at 3.23 and 2 at 3.36 Å)", "Zn3": "8 La (2 at 3.24, 4 at 3.25 and 2 at 3.38 Å)"}, "shortest_distances_of_other_pairs_Å": {"Zn–Zn": 3.47, "Pt–Zn": 3.72}, "lowest_mixture_of_other_formulas": [{"formula": "LaZn", "space_group": "Pm-3m", "share_of_atoms": 0.389, "formation_energy_eV_per_atom": -0.329, "structure_is_from": "the Materials Project"}, {"formula": "LaZn2", "space_group": "Imma", "share_of_atoms": 0.333, "formation_energy_eV_per_atom": -0.4, "structure_is_from": "the Materials Project"}, {"formula": "La7Pt3", "space_group": "P6_3mc", "share_of_atoms": 0.278, "formation_energy_eV_per_atom": -0.844, "structure_is_from": "the Materials Project"}], "energy_above_that_mixture_meV_per_atom": 26}, "structure": {"cell": {"a": 5.283, "b": 15.905, "c": 7.448}, "sites": [["La", "4k", 0, 0, 0.2405], ["La", "8n", 0, 0.3394, 0.2473], ["Pt", "2b", 0.5, 0, 0], ["Zn", "2c", 0.5, 0, 0.5], ["Zn", "4i", 0, 0.1791, 0], ["Zn", "4j", 0, 0.174, 0.5]], "relaxed_in": "r²SCAN", "before_relaxation": {"source": "a calculated one from the Alexandria database", "space_group": "Cmmm", "cell": {"a": 5.299, "b": 15.92, "c": 7.468}, "sites": [["La", "4k", 0, 0, 0.2405], ["La", "8n", 0, 0.3386, 0.2477], ["Pt", "2b", 0.5, 0, 0], ["Zn", "2c", 0.5, 0, 0.5], ["Zn", "4i", 0, 0.1777, 0], ["Zn", "4j", 0, 0.1715, 0.5]]}}, "notes_on_the_results": {"notes": ["The relaxed crystal is itself among the listed phases, one from Alexandria.", "No lower state came from starting with parallel or opposed spins."]}, "run_times": {"relaxation_and_ground_state": ["The learned potential PET-MAD, first guess at the structure, which DFT may not use (12 atoms): 16 s on 4 vCPUs (AMD EPYC).", "r²SCAN single point, 9 runs (12 atoms): from 22 s (160 k-points, light settings) to 68 s (120 k-points, spin-polarised, light settings) on 4 vCPUs, summing to 6.6 min.", "r²SCAN single point, 4 runs: from 13 s (12 atoms, 120 k-points, spin-polarised, light settings) to 22 s (24 atoms, 60 k-points, spin-polarised, light settings) on 16 vCPUs (AMD EPYC), summing to 72 s.", "r²SCAN relaxation (12 atoms, 144 k-points, 4 steps): 15 s on 16 vCPUs (AMD EPYC).", "r²SCAN single point with band energies (12 atoms, 144 k-points, bands at 134 k-points): 22 s on 16 vCPUs (AMD EPYC).", "r²SCAN single point with density of states (12 atoms, 72 k-points, 576-point k-mesh for the density of states): 16 s on 16 vCPUs (AMD EPYC).", "r²SCAN+SOC single point with density of states (12 atoms, 72 k-points, 576-point k-mesh for the density of states): 56 s on 16 vCPUs (AMD EPYC).", "Together these used 76 vCPU-minutes."]}}